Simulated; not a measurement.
{"formula": "CsLaCdPo3", "space_group": "Cmcm", "property": "orbital make-up of the electronic states", "method": {"name": "r²SCAN+rVV10, with Löwdin's projections of the states", "program": "our DFT code", "known_error": "In our tests on 61 crystals, our DFT code and VASP agreed within 0.05 eV on a centre and 1 point on a share nine times in ten, but another choice of orbitals often changes a share by 10 to 60% of itself, and typically moves a centre by 0.1 eV, or by 0.3 for an early metal's d and 0.7 for a metal's p."}, "notes": ["Our DFT code projects the states on free atoms' orbitals, made orthogonal by Löwdin's method, and our own script averages over energy, so counts and shares are approximate.", "A shell's centre is the mean energy of the middle 80% of its filled states, over all its element's atoms, and its marks are the means around their 10% and 90% points. Its count includes its share of the bonds, so a formally empty shell has one too.", "In our tests against measurement (in arXiv:1505.05245 and arXiv:2007.11150), r²SCAN put the d states of Zn and Cd 1.6 to 3.2 eV too high.", "Energies are from the valence-band top, and states are counted down to −12 eV, or −17 for Cs 5p, La 5d, Cd 4d and Po 6p. A shell may have gaps between its marks, so its centre is a mean and needn't be a level. Weight in a distant band can pull a mark far out, and the centre too.", "The shares of the highest filled and the lowest empty state are means over any states that are degenerate with them. Those within 0.3 eV can differ, since a flatter band nearby can outweigh that state.", "The empty d shell of Cs isn't projected on, so the other atoms' shares take in part of that weight.", "The d shell of La is wide enough to take in part of the neighbours' states, so its weight in the filled states can be too high.", "The f shell of La is empty in the free atom, so its count is mixed in from other states, and its weight in the filled states depends much on the projection.", "These states are calculated without spin–orbit coupling, which would split Cs 5p and Po 6p.", "The remaining notes are on the crystal's structure and ground state.", "Nearly all the compounds of Po from which the hull is built are copies of like elements' compounds, so a missing competing phase is likelier than usual.", "Without spin–orbit coupling, the gap in r²SCAN+rVV10 of a compound of Pb, Bi or Po can be far wider than the real one, as it is in PbTe and Bi₂Te₃.", "With spin–orbit coupling a gap in r²SCAN+rVV10 is usually too narrow, so it needn't be nearer the real one than the gap without."], "caution": "Some of these results are doubtful; see the notes after them.", "structure": {"cell": {"a": 4.739, "b": 16.871, "c": 12.394}, "sites": [["Cs", "4c", 0, 0.2511, 0.25], ["La", "4a", 0, 0, 0], ["Cd", "4c", 0, 0.5403, 0.25], ["Po", "4c", 0, 0.9322, 0.25], ["Po", "8f", 0, 0.3675, 0.5527]], "relaxed_in": "r²SCAN+rVV10", "starting_structure": "a guess, made by putting other elements into another crystal's structure, with its cell estimated from like compounds, by learned potentials and a fit to DFT's volumes"}, "values": {"filled_shells": {"Cs 5p": {"electrons_per_atom": 6.0, "centre_eV": -8.62, "lower_mark_eV": -8.8, "upper_mark_eV": -8.5}, "La 5d": {"electrons_per_atom": 1.9, "centre_eV": -2.05, "lower_mark_eV": -8.6, "upper_mark_eV": -1.0}, "La 4f": {"electrons_per_atom": 0.2, "centre_eV": -0.81, "lower_mark_eV": -2.0, "upper_mark_eV": -0.3}, "Cd 4d": {"electrons_per_atom": 10.0, "centre_eV": -8.52, "lower_mark_eV": -8.7, "upper_mark_eV": -8.4}, "Po 6p": {"electrons_per_atom": 4.8, "centre_eV": -1.51, "lower_mark_eV": -3.2, "upper_mark_eV": -0.5}}, "shares_within_0.3_eV_of_the_valence_band_top_percent": {"Po 6p": 89, "La 4f": 6, "La 5d": 2, "Cd 4d": 1, "the rest": 2}, "shares_within_0.3_eV_of_the_conduction_band_bottom_percent": {"Po 6p": 22, "La 5d": 15, "La 4f": 1, "the rest": 61}, "shares_of_the_highest_filled_state_percent": {"Po 6p": 90, "La 4f": 8, "Cd 4d": 1, "the rest": 2}, "shares_of_the_lowest_empty_state_percent": {"Po 6p": 19, "La 5d": 9, "the rest": 72}}, "ground_state": {"method": "r²SCAN+rVV10", "program": "our DFT code", "energy_above_hull_meV_per_atom": 0, "magnetic_order": "none"}, "notes_on_the_results": {"notes": ["The highest energy at which Cs 5p holds most of the states is −8.59 eV, with no empty range between that and the next filled states.", "The rest of the states lies in shells that aren't named, such as most elements' outer s, or in no orbital, as between the atoms. At the conduction-band bottom it is so large that the named shells are a poor description. Most metals' empty p shells aren't projected on, so their neighbours' counts and shares take in part of that weight."]}, "run_times": {"this_property": ["Our DFT code, r²SCAN+rVV10 single point with density of states (12 atoms, 108 k-points, 720-point k-mesh for the density of states): 41 s on 16 vCPUs (AMD EPYC)."]}}